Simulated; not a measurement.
{"formula": "Na5MoO4N", "space_group": "Cmcm", "property": "electric field gradients and quadrupole couplings", "method": {"name": "r²SCAN", "program": "dft", "known_error": "In our tests on 74 crystals, 83 quadrupole couplings of various elements lay typically 10% from the measured ones, and within 25% four times in five, though small ones can be far off."}, "notes": ["The gradients are for atoms at rest. Vzz is the tensor's principal value of largest size. A coupling is the size of eQVzz/h, for the isotope's tabulated quadrupole moment Q (Stone, IAEA, INDC(NDS)-0833, 2021). A site's number counts its element's sites in the structure's order.", "The remaining notes are on the crystal's structure and ground state.", "The gap in r²SCAN is typically 20 to 30% too narrow, by our tests."], "values": {"sites": {"Na1": {"Vzz_1e21_V_per_m2": 3.89, "asymmetry": 0.5, "Vzz_axis": "at 90° to its shortest bond (to O)", "isotope": "23Na", "quadrupole_coupling_size_MHz": 9.79, "highest_NQR_line_MHz": 5.1}, "Na2": {"Vzz_1e21_V_per_m2": -2.09, "asymmetry": 0.01, "Vzz_axis": "at 13° to its shortest bond (to O)", "isotope": "23Na", "quadrupole_coupling_size_MHz": 5.25, "highest_NQR_line_MHz": 2.63}, "Na3": {"Vzz_1e21_V_per_m2": -0.97, "asymmetry": 0.33, "Vzz_axis": "at 39° to its shortest bond (to O)", "isotope": "23Na", "quadrupole_coupling_size_MHz": 2.45, "highest_NQR_line_MHz": 1.25}, "Mo": {"Vzz_1e21_V_per_m2": 9.81, "asymmetry": 0.23, "isotope": "95Mo", "quadrupole_coupling_size_MHz": 5.22, "highest_NQR_line_MHz": 1.55}, "O": {"Vzz_1e21_V_per_m2": 4.04, "asymmetry": 0.27, "isotope": "17O", "quadrupole_coupling_size_MHz": 2.5, "highest_NQR_line_MHz": 0.739}, "N": {"Vzz_1e21_V_per_m2": -2.07, "asymmetry": 0.42, "isotope": "14N", "quadrupole_coupling_size_MHz": 1.02, "highest_NQR_line_MHz": 0.875}}}, "structure": {"cell": {"a": 9.766, "b": 5.772, "c": 10.647}, "sites": [["Na", "4a", 0, 0, 0], ["Na", "8e", 0.3095, 0, 0], ["Na", "8g", 0.1883, 0.142, 0.25], ["Mo", "4c", 0, 0.7082, 0.25], ["O", "16h", 0.1376, 0.1958, 0.6274], ["N", "4c", 0, 0.4069, 0.25]], "relaxed_in": "r²SCAN", "starting_structure": "a calculated one from the Materials Project"}, "ground_state": {"method": "r²SCAN", "program": "dft", "energy_above_hull_meV_per_atom": 0, "magnetic_order": "none"}, "run_times": {"this_property": ["r²SCAN single point with electric field gradients (22 atoms, 144 k-points): 16 s on 4 vCPUs (AMD EPYC)."]}}